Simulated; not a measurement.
{"formula": "Ag2Al2Te3S", "space_group": "C2", "property": "dielectric response", "method": {"name": "r²SCAN perturbation theory for the field, and r²SCAN+rVV10 finite displacements for the vibrations, at 0 K", "program": "dft"}, "notes": ["The indices and the reflectance, at normal incidence, hold well below the gap and above the vibrations, and the polarisability is by Clausius and Mossotti's relation. A single permittivity is a mean over directions, and the single index and the reflectance follow from the mean electronic permittivity. The principal indices are listed lowest first, and the birefringence is their spread.", "Tensors have x along a and y in the plane of a and b, and a Born tensor is that of the atom at its site's listed position, with a row for each direction of the field. An element's sites are numbered in the structure's order.", "The listed frequencies are harmonic, at Γ and transverse, with each degenerate set given once. Stability away from Γ wasn't calculated.", "The static permittivity is for a cell that keeps its shape, so it leaves out any part from a piezoelectric strain.", "The values leave out spin–orbit coupling.", "The remaining notes are on the crystal's structure and ground state.", "r²SCAN+rVV10 puts Cu's and Ag's filled d levels too high, so such a compound's gap is typically 0.6 to 1.1 eV too narrow, and can close."], "structure": {"cell": {"a": 12.931, "b": 6.252, "c": 6.12, "beta": 116.75}, "sites": [["Ag", "4c", 0.1121, 0, 0.8313], ["Al", "4c", 0.1183, 0.4647, 0.3849], ["Te", "2a", 0, 0.7032, 0], ["Te", "4c", 0.2476, 0.2207, 0.2635], ["S", "2b", 0, 0.2751, 0.5]], "relaxed_in": "r²SCAN+rVV10", "starting_structure": "a calculated one, made by putting other elements into a structure from the Materials Project or the Crystallography Open Database and relaxing it with the learned potential PET-OMat"}, "values": {"static_permittivity": 9.24, "electronic_permittivity": 7.1, "ionic_permittivity": 2.14, "refractive_index": 2.66, "principal_refractive_indices": [2.622, 2.685, 2.687], "birefringence": 0.065, "reflectance_below_the_gap": 0.206, "electronic_polarisability_Å3_per_formula_unit": 35.4, "static_permittivity_tensor": [[8.9, 0, 0.09], [0, 9.33, 0], [0.09, 0, 9.48]], "electronic_permittivity_tensor": [[6.88, 0, 0.01], [0, 7.22, 0], [0.01, 0, 7.21]], "born_charges_e": [{"site": "Ag", "mean": 1.07, "tensor": [[0.93, 0.06, -0.09], [0, 1.15, 0.02], [-0.06, -0.09, 1.13]]}, {"site": "Al", "mean": 2.55, "tensor": [[2.58, 0.01, 0.05], [-0.04, 2.5, 0.13], [0.04, -0.16, 2.56]]}, {"site": "Te1", "mean": -1.63, "tensor": [[-0.99, 0, -0.07], [0, -1.6, 0], [-0.21, 0, -2.31]]}, {"site": "Te2", "mean": -1.63, "tensor": [[-1.51, 0.44, -0.19], [0.55, -1.76, 0.23], [-0.15, 0.27, -1.61]]}, {"site": "S", "mean": -2.35, "tensor": [[-3.02, 0, 0.51], [0, -2.17, 0], [0.55, 0, -1.86]]}], "infrared_active_frequencies_cm-1": [26, 34, 56, 60, 80, 86, 120, 121, 126, 134, 135, 137, 200, 214, 216, 289, 304, 319, 325, 388, 405], "permittivity_that_each_adds": [0.05, 0.02, 0.03, 0.0, 0.04, 0.15, 0.08, 0.07, 0.09, 0.04, 0.01, 0.06, 0.03, 0.01, 0.11, 0.43, 0.18, 0.13, 0.14, 0.13, 0.33], "other_optical_frequencies_cm-1": [], "highest_polar_longitudinal_frequency_cm-1": 434}, "ground_state": {"method": "r²SCAN+rVV10", "program": "dft", "energy_above_hull_meV_per_atom": 37, "magnetic_order": "none"}, "notes_on_the_results": {"notes": ["Of the 2.14 that the ions add to the mean permittivity, 0.43 comes from the vibration at 289 cm⁻¹ (kinetic energy 82% Al and 18% Te), 0.33 from that at 405 cm⁻¹ (54% S and 46% Al) and 0.18 from that at 304 cm⁻¹ (85% Al and 15% Te). The lowest vibration that adds 0.1 or more is at 86 cm⁻¹ (39% Ag, 37% Te and 15% Al), and adds 0.15. The polar vibrations' mean frequency, weighted by what each adds and taken over inverse squares, is 167 cm⁻¹. That leaves out those under 56 cm⁻¹, which together add only 0.07.", "The lowest optical vibration's kinetic energy is 63% Ag and 32% Te, and the highest one's 54% S and 46% Al."], "on_the_method": {"known_error": "In our tests against measurements, in r²SCAN, electronic permittivities over 5, in transition metals' compounds, were typically 16% too high (12 crystals), and static ones under 20 in those compounds were 13% off (10, mostly measured at room temperature)."}}, "run_times": {"this_property": ["r²SCAN+rVV10 finite-difference Γ-point phonons with their ground state (8 atoms, 72 k-points): 88 s on 16 vCPUs (AMD EPYC).", "r²SCAN DFPT permittivity and Born charges with their ground state (8 atoms, 72 k-points, further k-points of its own for the field's response): 35 s on 16 vCPUs (AMD EPYC).", "Together these used 33 vCPU-minutes."]}}